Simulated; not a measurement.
{"formula": "Sc3SbP", "space_group": "Pmmn", "property": "magnetic moments under pressure", "method": {"name": "r²SCAN, from cells of slightly less and more volume with the shape and atoms relaxed, at 0 K", "program": "dft", "known_error": "In our tests of r²SCAN on three strongly magnetic metals, the net moment's fall with pressure was within 12% of the measured one in two of them, but three times too small in YFe₂, and in 29 crystals whose d ln m/d ln V was 1 or more, another meta-GGA found no magnetic order in half, and typically differed by a factor of two in the rest."}, "notes": ["The values leave out spin–orbit coupling."], "caution": "The crystal's structure or ground state is in some doubt; see the notes after the results.", "structure": {"origin_choice": 2, "cell": {"a": 4.038, "b": 6.217, "c": 8.7}, "sites": [["Sc", "2a", 0.25, 0.25, 0.0862], ["Sc", "4e", 0.25, 0.0045, 0.6601], ["Sb", "2b", 0.25, 0.75, 0.1525], ["P", "2a", 0.25, 0.25, 0.4073]], "relaxed_in": "r²SCAN", "starting_structure": "a calculated one from the Alexandria database"}, "values": {"log_moment_slope_with_log_volume": 0.93, "hydrostatic_bulk_modulus_GPa": 83.4}, "ground_state": {"method": "r²SCAN", "program": "dft", "energy_above_hull_meV_per_atom": 62, "magnetic_order": "antiferromagnetic", "kind_of_order_is_decided_in_this_method": false}, "notes_on_the_results": {"notes": ["With 2% less and more volume (steps of 0.02 in ln V), and the shape and atoms relaxed, in the same magnetic order, the pressure changes by +1.74 and −1.60 GPa, which is a bulk modulus of 83.4 GPa. Each 1% of volume changes a by 0.26%, b by 0.32% and c by 0.41%.", "The integral of the spin density's size, which is 0.16 μB per atom, changes by −1.94% when squeezed and by +1.79% when stretched, so d ln m/d ln V is 0.93.", "The remaining notes are on the crystal's structure and ground state.", "The crystal's relaxation began in space group P2_1/m with 10 atoms in the primitive cell, and ended within 0.03 Å of the higher symmetry of space group Pmmn.", "The magnetic order is undecided, since the lowest states are too close to rank with confidence. DFT often gives a metal weak moments that the real one lacks, so this one's may not be real."]}, "run_times": {"this_property": ["r²SCAN relaxation in a fixed cell, 7 runs (20 atoms, 210 k-points, spin-polarised): from 46 s (1 step) to 2.7 min (3 steps) on 16 vCPUs, summing to 11 min."]}}